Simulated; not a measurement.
{"formula": "Mg4VO5", "space_group": "I4/m", "property": "band gap", "method": {"name": "HSE06, without phonons or spin–orbit coupling", "program": "dft", "known_error": "In our tests on seven magnetic oxides of Ti or V, HSE06's gap was 0.9 to 2.2 eV wider than the measured one."}, "notes": ["Whether the gap is direct is judged in the zone of the magnetic cell, which is 4 times as large as the crystal's primitive cell and folds its bands.", "Excitations within a partly filled d shell can absorb light far below this gap.", "The remaining notes are on the crystal's structure and ground state.", "r²SCAN+U can choose the wrong magnetic order, or give one to a crystal that really has none."], "caution": "The crystal's structure or ground state is in some doubt; see the notes after the results.", "values": {"band_gap_eV": 3.24, "gap_type": "direct", "least_direct_gap_eV": 3.24, "sizes_of_the_largest_moments_within_atomic_spheres_μB": {"V": 2.21}}, "structure": {"cell": {"a": 6.692, "c": 4.237}, "sites": [["Mg", "8h", 0.1995, 0.3988, 0], ["V", "2a", 0, 0, 0], ["O", "2b", 0, 0, 0.5], ["O", "8h", 0.1035, 0.6944, 0]], "relaxed_in": "r²SCAN+U (U = 1 eV on V)", "starting_structure": "a calculated one from the Alexandria database"}, "ground_state": {"method": "r²SCAN+U", "program": "dft", "energy_above_hull_meV_per_atom": 12, "band_gap_eV": 2.55, "magnetic_order": "antiferromagnetic"}, "notes_on_the_results": {"notes": ["The remaining notes are on the crystal's structure and ground state.", "The lowest calculated mixture of competing phases rests on the fitted energy of V, with which that metal's compounds are usually off by 0.1 eV for each of its atoms, and seldom by over 0.3. Alloys and other metal-rich compounds of V are left out in r²SCAN+U, and one of them might lower the mixture."]}, "run_times": {"this_property": ["HSE06 single point (40 atoms, 3×3×3 k-mesh, spin-polarised): 1.9 min on 16 vCPUs (AMD EPYC)."]}}